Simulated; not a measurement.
{"formula": "Zr3Pd12In", "space_group": "P4/mmm", "property": "orbital make-up of the electronic states", "method": {"name": "r²SCAN, with Löwdin's projections of the states", "program": "our DFT code", "known_error": "In our tests on 61 crystals, our DFT code and VASP agreed within 0.05 eV on a centre and 1 point on a share nine times in ten, but another choice of orbitals often changes a share by 10 to 60% of itself, and typically moves a centre by 0.1 eV, or by 0.3 for an early metal's d and 0.7 for a metal's p."}, "notes": ["Our DFT code projects the states on free atoms' orbitals, made orthogonal by Löwdin's method, and our own script averages over energy, so counts and shares are approximate.", "A shell's centre is the mean energy of the middle 80% of its filled states, over all its element's atoms, and its marks are the means around their 10% and 90% points. Its count includes its share of the bonds, so a formally empty shell has one too.", "Energies are from the Fermi level, and states are counted down to −12 eV, or −17 for Zr 4d, In 5s and In 5p. A shell may have gaps between its marks, so its centre is a mean and needn't be a level. Weight in a distant band can pull a mark far out, and the centre too.", "Densities of states are of both spins, and are converged to about 5%, except beside narrow peaks and in dips. Those at the Fermi level are averaged over about 0.1 eV, so beside a steep edge they take in its tail.", "The rest of the states lies in shells that aren't named, such as most elements' outer s, or in no orbital, as between the atoms. Most metals' empty p shells aren't projected on, so their neighbours' counts and shares take in part of that weight.", "These states are calculated without spin–orbit coupling, which would split In 5p."], "structure": {"cell": {"a": 3.999, "c": 15.989}, "sites": [["Zr", "1a", 0, 0, 0], ["Zr", "2g", 0, 0, 0.2533], ["Pd", "1c", 0.5, 0.5, 0], ["Pd", "1d", 0.5, 0.5, 0.5], ["Pd", "2h", 0.5, 0.5, 0.2484], ["Pd", "4i", 0, 0.5, 0.1242], ["Pd", "4i", 0, 0.5, 0.3725], ["In", "1b", 0, 0, 0.5]], "relaxed_in": "r²SCAN", "starting_structure": "a calculated one from the Alexandria database"}, "values": {"filled_shells": {"Zr 4d": {"electrons_per_atom": 2.8, "centre_eV": -3.32, "lower_mark_eV": -5.3, "upper_mark_eV": -0.8}, "Pd 4d": {"electrons_per_atom": 9.3, "centre_eV": -3.21, "lower_mark_eV": -5.0, "upper_mark_eV": -1.4}, "In 5s": {"electrons_per_atom": 1.2, "centre_eV": -5.76, "lower_mark_eV": -8.0, "upper_mark_eV": -1.0}, "In 5p": {"electrons_per_atom": 1.9, "centre_eV": -3.89, "lower_mark_eV": -5.8, "upper_mark_eV": -1.2}}, "states_at_the_fermi_level_per_eV_per_atom": 0.15, "mean_states_per_eV_per_atom_in_ranges_from_the_fermi_level": {"−1.5 to 0 eV": 0.7, "−0.3 to 0 eV": 0.15, "0 to 0.3 eV": 0.1, "0 to 1.5 eV": 0.56}, "shares_at_the_fermi_level_percent": {"Zr 4d": 28, "Pd 4d": 22, "In 5p": 11, "In 5s": 2, "the rest": 38}, "states_at_the_fermi_level_per_eV_per_atom_of_its_element": {"Zr 4d": 0.22, "Pd 4d": 0.042, "In 5s": 0.04, "In 5p": 0.26}}, "ground_state": {"method": "r²SCAN", "program": "our DFT code", "energy_above_hull_meV_per_atom": 0, "magnetic_order": "none"}, "notes_on_the_results": {"notes": ["Within 1.5 eV of the Fermi level the density of states, per eV and atom and averaged over about 0.1 eV, is highest (1.78) at +1.35 eV. Within 1.5 eV of the Fermi level it is lowest (0.075) at +0.25 eV."]}, "run_times": {"this_property": ["Our DFT code, r²SCAN single point with density of states (16 atoms, 243 k-points, 1,445-point k-mesh for the density of states): 29 s on 16 vCPUs (AMD EPYC)."]}}